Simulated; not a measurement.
{"material": "amorphous Ca₀.₈Zr₀.₂O₁.₂ on GaN", "family": "amorphous insulators on GaN and silicon carbide", "design": {"channel": "GaN", "host": "Ca", "guest": "Zr", "share": 0.2, "nitrogen": 0}, "what": "band alignment of amorphous Ca₀.₈Zr₀.₂O₁.₂ on GaN(0001)", "method": "The line-up is the mean of 10 stacks in r²SCAN, and the insulator's edges are the median of 6 vibrating cells in dielectric-dependent PBE0. All were quenched with the learned potential PET-MAD. The channel's edges are HSE06's, with spin–orbit coupling. The code is our DFT code, but for the channel's lattice and spin–orbit shift and the permittivity, which are VASP's. The interfaces are abrupt, with no interlayer. A stack has a gap if r²SCAN gives it over 0.3 eV at its one k-point. The others are averaged in, and the barriers are unsound if they are the majority. The optical permittivity is from r²SCAN in VASP.", "check_against_measurements": {"summary": "Barriers for holes were compared with 18 photoemission values from three groups, mostly of simple oxides on GaN. A change of insulator within one group's values was 0.63 eV off, against 1.03 eV for predicting no change, but among the metal oxides alone it was hardly better than predicting no change. Barriers for electrons failed the same check (1.6 eV off, no better than no change), and oxynitrides, the interface's own dipole and the other properties are unchecked.", "properties": {"barrier for holes": {"bar": "missed, with an error in a change of 0.63 eV, where 0.5 was allowed and predicting no change gives 1.03", "least_change_taken_as_resolved": "0.65 eV"}}, "failed": {"barrier for electrons": "an error in a change of 1.63 eV, against a bar of 0.50 and 1.60 for predicting no change"}}, "known_limit": "Against 12 measured cases on GaN and SiC, ten of this method's conduction edges were within about 0.8 eV, as often high as low. MgO's was about 3 eV too low, and that of an oxide of Al and Ti 1.5 eV too high. So a change in the barrier for electrons between insulators was no better than predicting none.", "caveats": ["By our own rule, a cell is partly crystallised if its cations' strongest Bragg peak is over half a perfect crystal's. Glassy ones have 0.15 to 0.4 of it, and some lie between.", "The hybrid's gaps of these glasses can miss those of real films by about 2 eV either way. Silica's is 9.9 eV against a measured 8.9 (Afanas'ev and Stesmans, 2000), and MgO's barriers on GaN are 2.3 eV for holes and 0.1 for electrons, against a measured 1.2 and 2.8 (Supardan and colleagues, 2019)."], "percent_of_stacks_with_a_gap": 100.0, "channel_gap_ev": 3.154, "values": {"electron_barrier_ev": 1.546, "hole_barrier_ev": 0.633, "insulator_gap_ev": 5.333, "density_g_cm3": 3.283, "optical_permittivity": 3.344}, "standard_errors_of_sampling": {"electron_barrier_ev": 0.164, "hole_barrier_ev": 0.166, "insulator_gap_ev": 0.112, "density_g_cm3": 0.035, "optical_permittivity": 0.031}, "partly_crystallised_but_counted_with_the_rest": {"stacks": "0 of 10", "cells_of_the_glass": "0 of 6"}, "definitions": "The barrier for holes is the channel's valence edge less the insulator's, and that for electrons is the insulator's conduction edge less the channel's. By our own rule, the glass's valence edge passes over one filled level for every 20 anions, which in oxides usually puts it 0.2 to 0.7 eV under the highest, and with nitrogen can put it further. Its conduction edge passes over up to as many empty levels that are spread over fewer than ten atoms.", "run_times": ["r²SCAN and HSE06 on the channel's crystal in our DFT code (4 atoms): 11 s on 16 vCPUs (Intel Xeon).", "melt, quench and vibrations of the glass with PET-MAD, 6 runs (110 atoms): 1,122 to 1,325 s each on 4 vCPUs (Intel Xeon).", "r²SCAN relaxation of the glass in our DFT code, 6 runs (110 atoms): 124 to 864 s each on 16 vCPUs (AMD EPYC, Intel Xeon).", "levels of the glass in our DFT code, once with HSE06 and twice with dielectric-dependent PBE0, 6 runs (110 atoms): 253 to 514 s each on 16 vCPUs (AMD EPYC, Intel Xeon).", "melt and quench of the insulator on the channel with PET-MAD, 10 runs (287 atoms): 592 to 1,613 s each on 16 vCPUs (AMD EPYC, Intel Xeon).", "r²SCAN relaxation of the stack in our DFT code, 10 runs (377 atoms): 356 to 778 s each on 16 vCPUs (AMD EPYC, Intel Xeon)."]}